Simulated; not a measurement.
{"formula": "CrP2O7", "space_group": "C2/c", "property": "relaxed structure and formation energy", "method": {"name": "r²SCAN+U (U = 1 eV on Cr)", "program": "dft", "known_error": "On oxides and halides with a U in our tests, it missed measured formation enthalpies by 0.03 eV per atom and volumes by 1% on average. Its competing phases and elements may have used any of our builds. Put on one zero, their energies agreed within 0.13 meV per atom in nine of ten, but about one magnetic run in fifty ended in another state."}, "notes": ["A learned potential took the relaxation's first steps, and DFT finished it. No distortion of lower symmetry was looked for, except any that an order of spins or orbitals brings, so the crystal may be unstable against one.", "The hull is built from a list of measured and predicted phases of these elements, in the same method. Most of those were relaxed by a learned potential and then loosely by DFT, which in a few left the potential's cell as it was.", "The energies of the metals with a U, and of O₂, F₂ and Cl₂, each have a shift that is fitted to measured formation enthalpies.", "A label such as P1 counts that element's sites, in the structure's order.", "The formation energy is relative to Cr's fitted energy, black P (measured enthalpies usually start from red P or else from white P, which lies higher) and O₂'s fitted energy.", "r²SCAN+U can choose the wrong magnetic order, or give one to a crystal that really has none."], "caution": "Some of these results are doubtful; see the notes after them.", "structure": {"cell": {"a": 9.441, "b": 8.012, "c": 12.895, "beta": 110.56}, "sites": [["Cr", "8f", 0.1486, 0.228, 0.1491], ["P", "8f", 0.1254, 0.0441, 0.9277], ["P", "8f", 0.1653, 0.4129, 0.3652], ["O", "8f", 0.0193, 0.04, 0.1464], ["O", "8f", 0.0151, 0.3858, 0.3783], ["O", "8f", 0.097, 0.1913, 0.9931], ["O", "8f", 0.18, 0.4178, 0.8187], ["O", "8f", 0.2037, 0.2679, 0.3003], ["O", "8f", 0.208, 0.0978, 0.5146], ["O", "8f", 0.2264, 0.093, 0.8639]], "relaxed_in": "r²SCAN+U (U = 1 eV on Cr)", "before_relaxation": {"source": "a calculated one from the Alexandria database", "space_group": "C2/c", "cell": {"a": 9.597, "b": 8.138, "c": 13.133, "beta": 110.33}, "sites": [["Cr", "8f", 0.1458, 0.2299, 0.1473], ["P", "8f", 0.1274, 0.0422, 0.9295], ["P", "8f", 0.1658, 0.4157, 0.3646], ["O", "8f", 0.0145, 0.0419, 0.1446], ["O", "8f", 0.0174, 0.3897, 0.3788], ["O", "8f", 0.0964, 0.1897, 0.9922], ["O", "8f", 0.1818, 0.4161, 0.8192], ["O", "8f", 0.202, 0.2723, 0.2992], ["O", "8f", 0.2083, 0.0976, 0.5167], ["O", "8f", 0.2284, 0.0901, 0.867]]}}, "values": {"formation_energy_eV_per_atom": -2.282, "energy_above_hull_meV_per_atom": 41, "band_gap_eV": 0.41, "gap_is_direct": false, "least_direct_gap_eV": 0.43, "density_g_per_cm3": 3.29, "volume_Å3_per_atom": 11.41, "magnetic_order": "ferromagnetic", "kind_of_order_is_decided_in_this_method": true, "net_moment_μB_per_formula_unit": 2.0, "dimensions_of_bonding": 3, "is_polar": false, "nearest_neighbours_Å": {"P–O": 1.5, "Cr–O": 1.86}, "neighbours": {"Cr": "6 O at 1.86 to 1.93 Å [CrO₆ octahedron, angles 86 to 95°]", "P1 and P2": "4 O at 1.50 to 1.59 Å", "O1, O2, O3, O4, O5 and O7": "1 P at 1.50 to 1.55 Å and 1 Cr at 1.86 to 1.93 Å (P–O–Cr 131 to 143°)", "O6": "2 P at 1.59 Å (131° apart)"}, "lowest_mixture_of_other_formulas": [{"formula": "Cr2P4O13", "space_group": "P2_1/c", "share_of_atoms": 0.95, "formation_energy_eV_per_atom": -2.445, "structure_is_from": "the Materials Project"}, {"formula": "O2", "share_of_atoms": 0.05}], "energy_above_that_mixture_meV_per_atom": 41}, "notes_on_the_results": {"notes": ["Through its 6 O, Cr shares corners with 6 P. Through its 4 O, each P shares corners with 3 Cr and 1 P (P–O–P 131°).", "Another structure of this formula, one from the Materials Project in space group P2_1, lies 17 meV per atom below the crystal. That structure has a formation energy of −2.299 eV per atom and 12.4 Å³ per atom, and is listed with 20 atoms in its primitive cell. On its own mesh of k-points, that structure's gap is 0.6 eV in r²SCAN+U (a full calculation may find another magnetic order, and a gap that differs by about 1 eV).", "Occupations of the d shells' natural orbitals, out of 1 for each spin, with U = 1 eV on Cr: Cr, majority 0.97, 0.96, 0.47, 0.37, 0.33 and minority 0.29, 0.28, 0.17, 0.12 × 2.", "The electrons with a U may settle in several states, and this is the lowest that a search found in this cell.", "The band gap is indirect, from a point near k = (0, 0.56, 0) to a point near k = (0, 0.8, 0). At their nearest, the two edges' k-points lie 0.19 Å⁻¹ apart. Both edges of the gap belong to the majority spin. The least direct gap within one spin lies at a point near k = (0, 0.73, 0). Here k is in the reciprocal axes of the conventional cell.", "In our tests on oxides of tetravalent or pentavalent Cr, so narrow a gap in r²SCAN with a U was typically a quarter of HSE06's. So it may be several times too narrow, though the only one that we could set against measurement was too wide."]}, "run_times": {"relaxation_and_ground_state": ["The learned potential PET-OMat, first guess at the structure, which DFT may not use (40 atoms): 13 s on 4 vCPUs (AMD EPYC).", "r²SCAN+U single point, 33 runs (spin-polarised): from 9 s (40 atoms, 15 k-points, light settings) to 13 min (160 atoms, 32 k-points) on 16 vCPUs (Intel Xeon), summing to 30 min.", "r²SCAN+U single point (40 atoms, 24 k-points, light settings): 27 s on 4 vCPUs (Intel Xeon).", "r²SCAN+U search for the lowest filling of the orbitals, 2 runs (40 atoms, 9 k-points, spin-polarised, light settings): 25 s to 7.0 min each on 4 vCPUs (Intel Xeon).", "r²SCAN+U relaxation, 2 runs (spin-polarised): 62 s (40 atoms, 48 k-points, 7 steps) and 5.5 min (160 atoms, 12 k-points, 6 steps) on 16 vCPUs (Intel Xeon).", "r²SCAN+U single point with band energies, 3 runs (40 atoms, 128 k-points, spin-polarised): from 53 s (bands at 15 k-points) to 75 s (bands at 109 k-points) on 16 vCPUs (Intel Xeon), summing to 3.2 min.", "Together these used 11 vCPU-hours."]}}